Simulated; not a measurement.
{"fragment": "CH2CC", "formula": "C3H2", "face": "RuAl(110)", "about": "Part of a network of reactions for the thermal atomic layer deposition of RuAl on itself. The slab was cut from the crystal at rev-vdW-DF2's lattice (a = 2.993 Å), and is 6.3 Å thick, with its lowest 50% of atoms held and Al and Ru outermost. In rev-vdW-DF2 its surface energy is 42% above that of the lowest face that was tried, (100), at chemical potentials midway between those of the film's equilibria with its two neighbouring solids. In rev-vdW-DF2's tests of this slab with Cl, CO and an adatom, a finer k-mesh than the energies' moved an energy of adsorption by up to 0.007 eV (0.4%), a wider cell (where the site was the same) by 0.01 eV (0.6%), and more held layers by 0.05 eV (2.7%), where the percentages are of those energies' mean size. The clean slab has no moment in rev-vdW-DF2, but r²SCAN+rVV10 has a magnetic state that is 1 meV an atom lower, which isn't used.", "method": "Plane-wave PAW DFT. rev-vdW-DF2 made the structures and vibrations, from starts that learned potentials proposed, and r²SCAN+rVV10, optB88-vdW and RPBE are single points on those structures. optB88-vdW is close kin to rev-vdW-DF2, so their agreement shows little, and RPBE has no dispersion, so it binds large fragments too weakly. A star marks what is adsorbed. Each fragment is alone in its cell on a clean face, where a film that grows is crowded and rough. Energies are electronic, with no zero-point energy unless they say so. The slab is Al32Ru32, with its lowest 32 atoms held, in a cell of 1.01 nm² by 25 Å, with a dipole correction. Its k-mesh is 2×2 shifted for structures and 3×3 for energies, which are extrapolated from a Gaussian smearing of 0.2 eV. Each energy had a search for lower electronic states. rev-vdW-DF2's also tested for a magnet, and the other methods have spin only where it found one. Free molecules and solids were relaxed in rev-vdW-DF2 too, in cells and meshes of their own, and each method has one cutoff for them and the slab. Atoms count as bonded within 1.22 times the sum of their covalent radii plus 0.1 Å, and hollows of different stacking aren't told apart. Wavenumbers are with the slab held still, so by the reduced mass the stretch of a bond to one of its atoms is too low, by up to about half where that atom is much the lighter.", "search": "The learned potential PET-MAD relaxed 112 starts, which were made by docking it at random sites. It then tried 64 changes to the lowest. Another learned potential relaxed 144 more starts. DFT relaxed 5 of the proposed structures.", "known_errors": ["Against 9 binding energies of H, O and small molecules on Ru, Rh and Ir, derived from measurements, the mean absolute error was 0.33 eV (29% of the mean size) in rev-vdW-DF2, 0.49 (43%) in r²SCAN+rVV10, 0.33 (29%) in optB88-vdW and 0.29 (25%) in RPBE. In rev-vdW-DF2, all of them were too strong. RPBE's error is mostly that of NH₃ and two alkanes, which it binds too weakly or not at all. In rev-vdW-DF2, 7 differences between them of over 0.2 eV (0.61 on average) were 25% off, and 100% had the right sign. So rev-vdW-DF2 missed our pass mark (0.2 eV and 25%, with differences under 50% off and 85% right in sign). Trends between faces are barely tested. No measured case had a halogen, a precursor or a large ligand, or was on Mo or a compound.", "A random 75 early fragments were searched again, about three times as hard and from another seed. In rev-vdW-DF2 that found a state over 0.1 eV lower (3% of a mean formation energy) in 6 of them, by at most 0.8 eV. The larger ones among them had had about 50 to 65 starts on PET-MAD, where later ones have 112."], "formation_energy_eV": {"reaction": "3 CH4(g) → CH2CC* + 5 H2(g)", "rev-vdW-DF2": 3.47, "r²SCAN+rVV10": 3.77, "optB88-vdW": 3.54, "RPBE": 4.43, "range": "0.96 eV, 25% of their mean size (0.30 eV without RPBE)", "signs": "agree"}, "in_rev-vdW-DF2": {"bonded": "C to 2 Al and 1 Ru (×2); C to 1 Ru", "bonds_to_the_slab_Å": {"C1–Ru(s)": [1.91], "C1–Al(s)": [2.2, 2.2], "C2–Ru(s)": [2.14], "C2–Al(s)": [2.39, 2.39], "C3–Ru(s)": [2.19]}, "own_bonds_Å": {"C1–C2": 1.33, "C2–C3": 1.42, "C3–H4": 1.09, "C3–H5": 1.09}, "bader_charge_e": -1.2, "bader_charges_e": {"C1": -0.68, "C2": -0.56, "C3": -0.06, "H4": 0.05, "H5": 0.05}, "work_function_eV": {"clean": 4.91, "with_it": 4.73}, "d_band_centre_of_the_bonded_atoms_when_clean_eV": -0.83, "largest_move_of_a_slab_atom_Å": 0.12, "wavenumbers_cm-1": "110 184 277 324 377 402 541 657 863 959 987 1394 1609 3003 3077", "poses_and_their_eV_above_it_on_the_structures_mesh": [["C to 2 Al and 1 Ru (×2); C to 1 Ru", 0.0], ["C to 1 Al and 2 Ru; C to 1 Al and 1 Ru; C to 1 Ru", 0.07], ["C to 2 Al and 2 Ru; C to 1 Ru", 0.16], ["C to 2 Al and 2 Ru; C to 1 Al and 1 Ru; C to 1 Ru", 0.21]], "structure_Å": "C1 0.00 0.00 1.33; C2 -1.06 0.75 1.62; C3 -2.09 1.48 2.27; H4 -1.81 2.41 2.77; H5 -2.88 0.90 2.77; Al(s) 0.39 1.69 -0.02; Al(s) -1.47 -0.93 -0.02; Ru(s) 1.17 -0.82 0.06; Ru(s) -2.28 1.61 0.09"}, "run_times": ["a search for a fragment's poses with the learned potential PET-MAD (69 atoms): 217 s on 16 vCPUs (Intel Xeon).", "relaxations with a learned potential, and not DFT (69 atoms): 5 s on one shared H100.", "rev-vdW-DF2 relaxation of a slab, 6 runs (64 to 69 atoms): 22 to 132 s each on 16 vCPUs (AMD EPYC, Intel Xeon).", "rev-vdW-DF2 single point on a slab, with a search for lower electronic states, 4 runs (64 to 69 atoms): 15 to 615 s each on 16 vCPUs (AMD EPYC, Intel Xeon).", "r²SCAN+rVV10 single point on a slab, with a search for lower electronic states, 2 runs (64 to 69 atoms): 202 to 248 s each on 16 vCPUs (Intel Xeon).", "optB88-vdW single point on a slab, with a search for lower electronic states, 2 runs (64 to 69 atoms): 29 to 30 s each on 16 vCPUs (AMD EPYC).", "RPBE single point on a slab, with a search for lower electronic states, 2 runs (64 to 69 atoms): 24 to 79 s each on 16 vCPUs (AMD EPYC, Intel Xeon).", "rev-vdW-DF2 force constants of an adsorbate by finite differences in the DFT code (69 atoms): 458 s on 16 vCPUs (AMD EPYC)."]}